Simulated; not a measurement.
{"material": "amorphous Ca₀.₇Al₀.₃O₀.₉₉N₀.₁₁ on GaN", "family": "amorphous insulators on GaN and silicon carbide", "design": {"channel": "GaN", "host": "Ca", "guest": "Al", "share": 0.3, "nitrogen": 0.1}, "what": "one cell of amorphous Ca₀.₇Al₀.₃O₀.₉₉N₀.₁₁", "formula": "Al16Ca38N6O53", "method": "Quenched from the melt with the learned potential PET-MAD, which also gave the vibrations, and relaxed with its cell in r²SCAN (our DFT code). The gap with vibrations is from one snapshot, so its difference from the gap at rest is noisy. A gap is at Γ. It passes over one filled level for every 20 anions, and up to as many empty ones that are spread over fewer than ten atoms. The optical permittivity is from r²SCAN in VASP.", "check_against_measurements": {"summary": "Barriers for holes were compared with 18 photoemission values from three groups, mostly of simple oxides on GaN. A change of insulator within one group's values was 0.63 eV off, against 1.03 eV for predicting no change, but among the metal oxides alone it was hardly better than predicting no change. Barriers for electrons failed the same check (1.6 eV off, no better than no change), and oxynitrides, the interface's own dipole and the other properties are unchecked.", "properties": {"barrier for holes": {"bar": "missed, with an error in a change of 0.63 eV, where 0.5 was allowed and predicting no change gives 1.03", "least_change_taken_as_resolved": "0.65 eV"}}, "failed": {"barrier for electrons": "an error in a change of 1.63 eV, against a bar of 0.50 and 1.60 for predicting no change"}}, "known_limit": "Against 12 measured cases on GaN and SiC, ten of this method's conduction edges were within about 0.8 eV, as often high as low. MgO's was about 3 eV too low, and that of an oxide of Al and Ti 1.5 eV too high. So a change in the barrier for electrons between insulators was no better than predicting none.", "caveats": ["By our own rule, a cell is partly crystallised if its cations' strongest Bragg peak is over half a perfect crystal's. Glassy ones have 0.15 to 0.4 of it, and some lie between.", "The hybrid's gaps of these glasses can miss those of real films by about 2 eV either way. Silica's is 9.9 eV against a measured 8.9 (Afanas'ev and Stesmans, 2000), and MgO's barriers on GaN are 2.3 eV for holes and 0.1 for electrons, against a measured 1.2 and 2.8 (Supardan and colleagues, 2019)."], "quench_ps": 14.4, "partly_crystallised": false, "gap_ev": {"r2scan": 2.764, "hse06": 3.58, "dielectric_dependent_pbe0": 4.802, "dielectric_dependent_pbe0_with_vibrations": 4.415}, "cations": {"Al": {"anions_around": 4.0, "median_bond_angstrom": 1.788}, "Ca": {"anions_around": 5.395, "median_bond_angstrom": 2.381}}, "largest_force_left_ev_angstrom": 0.036, "structure_from_learned_potential": {"lattice_angstrom": [[11.867, 0.0, 0.0], [0.0, 11.867, 0.0], [0.0, 0.0, 11.867]], "sites_fractional": [["Al", 0.4647, 0.3639, 0.683], ["Ca", 0.4948, 0.1207, 0.5472], ["O", 0.7158, 0.5899, 0.6956], ["O", 0.169, 0.7945, 0.7742], ["O", 0.0839, 0.3984, 0.872], ["Al", 0.05, 0.7176, 0.724], ["Al", 0.8589, 0.6937, 0.3285], ["O", 0.4635, 0.1209, 0.083], ["O", 0.3673, 0.2468, 0.6891], ["O", 0.2986, 0.8812, 0.9691], ["O", 0.3464, 0.3822, 0.976], ["Ca", 0.8325, 0.1642, 0.979], ["Ca", 0.2883, 0.046, 0.0861], ["O", 0.8913, 0.1039, 0.3171], ["O", 0.0798, 0.4547, 0.1171], ["O", 0.8852, 0.3752, 0.5949], ["Ca", 0.1754, 0.2866, 0.0451], ["Ca", 0.3136, 0.7391, 0.0933], ["O", 0.8859, 0.143, 0.7924], ["Al", 0.9522, 0.8976, 0.4941], ["O", 0.0757, 0.9495, 0.4319], ["O", 0.2011, 0.4266, 0.5276], ["Al", 0.169, 0.8322, 0.9169], ["Ca", 0.1798, 0.8834, 0.2971], ["Ca", 0.921, 0.9655, 0.7445], ["Ca", 0.7146, 0.9659, 0.4924], ["O", 0.95, 0.5735, 0.3567], ["O", 0.3794, 0.5886, 0.4195], ["O", 0.0877, 0.9924, 0.1631], ["O", 0.6257, 0.8017, 0.6029], ["O", 0.5517, 0.8037, 0.8413], ["Ca", 0.802, 0.7352, 0.6243], ["Ca", 0.9469, 0.3145, 0.7554], ["O", 0.6789, 0.1709, 0.5514], ["O", 0.1254, 0.719, 0.0056], ["N", 0.6949, 0.0942, 0.1744], ["Ca", 0.9371, 0.4004, 0.0054], ["Al", 0.7886, 0.6619, 0.1296], ["Ca", 0.8663, 0.2043, 0.4941], ["Ca", 0.2053, 0.4069, 0.7272], ["O", 0.4564, 0.2069, 0.3428], ["N", 0.2555, 0.1808, 0.4718], ["O", 0.7441, 0.9229, 0.7676], ["Ca", 0.3763, 0.4001, 0.4242], ["Al", 0.2595, 0.1611, 0.6267], ["O", 0.8779, 0.9732, 0.0307], ["O", 0.1026, 0.5925, 0.6655], ["Al", 0.6407, 0.3753, 0.9043], ["Ca", 0.9419, 0.789, 0.993], ["Ca", 0.5337, 0.6402, 0.7045], ["Ca", 0.4298, 0.2065, 0.8951], ["O", 0.0677, 0.9429, 0.9183], ["Al", 0.6075, 0.1562, 0.061], ["N", 0.6037, 0.3096, 0.0358], ["O", 0.0038, 0.8154, 0.6156], ["Ca", 0.7085, 0.4109, 0.6467], ["Ca", 0.5557, 0.5956, 0.3371], ["Al", 0.3295, 0.6971, 0.3353], ["O", 0.4443, 0.7292, 0.2427], ["Ca", 0.0567, 0.6255, 0.1951], ["O", 0.8195, 0.5342, 0.0615], ["O", 0.7778, 0.3073, 0.3311], ["O", 0.2602, 0.1539, 0.9367], ["Ca", 0.2785, 0.6227, 0.5799], ["Ca", 0.4634, 0.8338, 0.5029], ["O", 0.034, 0.2905, 0.4147], ["O", 0.5335, 0.4275, 0.2726], ["O", 0.8866, 0.0115, 0.5648], ["O", 0.5242, 0.0006, 0.6999], ["N", 0.9049, 0.7465, 0.1843], ["O", 0.2149, 0.6996, 0.2444], ["O", 0.0271, 0.165, 0.9976], ["O", 0.5707, 0.3152, 0.7821], ["O", 0.7247, 0.7371, 0.0167], ["Ca", 0.8561, 0.9385, 0.2267], ["Ca", 0.7018, 0.9229, 0.9576], ["O", 0.5415, 0.9821, 0.434], ["Ca", 0.008, 0.4977, 0.5231], ["Ca", 0.4363, 0.3138, 0.1534], ["Ca", 0.953, 0.389, 0.2762], ["O", 0.729, 0.6257, 0.2636], ["O", 0.2495, 0.2276, 0.2168], ["Ca", 0.5446, 0.6902, 0.9892], ["Ca", 0.1889, 0.8881, 0.5795], ["O", 0.3175, 0.0146, 0.2784], ["O", 0.9285, 0.7129, 0.8107], ["O", 0.3885, 0.4789, 0.7569], ["O", 0.6498, 0.0998, 0.9274], ["O", 0.5721, 0.5173, 0.9047], ["Ca", 0.3721, 0.8932, 0.7856], ["Ca", 0.0764, 0.117, 0.3201], ["Al", 0.0196, 0.0237, 0.0377], ["Ca", 0.7013, 0.4147, 0.1705], ["O", 0.1299, 0.2413, 0.6551], ["O", 0.2486, 0.0296, 0.6899], ["Ca", 0.7829, 0.59, 0.8691], ["N", 0.8415, 0.813, 0.4256], ["Al", 0.3174, 0.155, 0.3308], ["O", 0.863, 0.2837, 0.1343], ["Al", 0.6084, 0.8818, 0.7266], ["Al", 0.4205, 0.4894, 0.9065], ["Ca", 0.6097, 0.3, 0.4072], ["Al", 0.7995, 0.1895, 0.2368], ["N", 0.5253, 0.4076, 0.5523], ["O", 0.7854, 0.387, 0.8589], ["O", 0.2829, 0.7936, 0.4407], ["O", 0.3856, 0.7552, 0.6553], ["Al", 0.1486, 0.289, 0.5044], ["Ca", 0.1227, 0.118, 0.8302], ["O", 0.3676, 0.6135, 0.9675], ["Ca", 0.5171, 0.0333, 0.2599], ["Ca", 0.1782, 0.5354, 0.9694], ["Ca", 0.6929, 0.1258, 0.7426]]}, "structure_after_r2scan": {"lattice_angstrom": [[12.1, -0.172, -0.067], [-0.172, 11.725, 0.02], [-0.067, 0.02, 11.759]], "sites_fractional": [["Al", 0.4688, 0.3556, 0.6876], ["Ca", 0.4968, 0.1179, 0.5404], ["O", 0.7152, 0.5812, 0.6993], ["O", 0.1665, 0.7958, 0.7726], ["O", 0.0898, 0.4082, 0.8733], ["Al", 0.0458, 0.7196, 0.7224], ["Al", 0.8598, 0.6941, 0.329], ["O", 0.464, 0.1132, 0.0843], ["O", 0.3826, 0.2306, 0.6825], ["O", 0.2934, 0.8881, 0.9667], ["O", 0.3538, 0.3785, 0.9921], ["Ca", 0.8258, 0.1665, 0.9753], ["Ca", 0.2857, 0.0486, 0.0896], ["O", 0.8919, 0.1082, 0.3144], ["O", 0.0822, 0.455, 0.1232], ["O", 0.8863, 0.3724, 0.6002], ["Ca", 0.1809, 0.2903, 0.0481], ["Ca", 0.3183, 0.7451, 0.0881], ["O", 0.8694, 0.1446, 0.7863], ["Al", 0.9455, 0.8983, 0.492], ["O", 0.0666, 0.948, 0.4252], ["O", 0.2092, 0.4351, 0.5241], ["Al", 0.165, 0.8383, 0.9153], ["Ca", 0.1707, 0.8849, 0.2908], ["Ca", 0.9138, 0.9703, 0.7427], ["Ca", 0.7103, 0.9551, 0.4983], ["O", 0.9486, 0.5741, 0.3563], ["O", 0.3909, 0.6069, 0.4204], ["O", 0.0908, 0.0061, 0.1569], ["O", 0.6202, 0.7843, 0.6013], ["O", 0.5512, 0.8147, 0.8541], ["Ca", 0.7981, 0.7321, 0.63], ["Ca", 0.9492, 0.3123, 0.7611], ["O", 0.676, 0.1792, 0.554], ["O", 0.1241, 0.7231, 0.0065], ["N", 0.6936, 0.0838, 0.1758], ["Ca", 0.9439, 0.3979, 0.0072], ["Al", 0.7959, 0.6618, 0.1283], ["Ca", 0.8621, 0.2037, 0.4946], ["Ca", 0.2035, 0.4236, 0.7257], ["O", 0.4583, 0.2038, 0.3506], ["N", 0.2498, 0.1811, 0.4684], ["O", 0.7389, 0.9167, 0.7556], ["Ca", 0.385, 0.4141, 0.4269], ["Al", 0.2636, 0.1617, 0.6238], ["O", 0.8788, 0.9772, 0.0265], ["O", 0.0964, 0.5963, 0.659], ["Al", 0.6419, 0.3693, 0.9102], ["Ca", 0.9436, 0.7931, 0.9924], ["Ca", 0.5321, 0.6079, 0.6702], ["Ca", 0.4298, 0.2033, 0.9005], ["O", 0.0655, 0.9477, 0.9153], ["Al", 0.6067, 0.1471, 0.0632], ["N", 0.6079, 0.3025, 0.0432], ["O", 0.9985, 0.8213, 0.6169], ["Ca", 0.7128, 0.3985, 0.6554], ["Ca", 0.5585, 0.6142, 0.327], ["Al", 0.3347, 0.7124, 0.3334], ["O", 0.4453, 0.7493, 0.2385], ["Ca", 0.0573, 0.6292, 0.1964], ["O", 0.8323, 0.5334, 0.065], ["O", 0.7733, 0.3068, 0.3302], ["O", 0.2603, 0.1582, 0.94], ["Ca", 0.2661, 0.6346, 0.5665], ["Ca", 0.457, 0.8381, 0.5189], ["O", 0.0356, 0.2984, 0.4192], ["O", 0.535, 0.436, 0.277], ["O", 0.884, 0.0144, 0.5598], ["O", 0.5178, 0.9804, 0.6818], ["N", 0.9087, 0.7516, 0.1863], ["O", 0.2204, 0.7025, 0.2419], ["O", 0.0229, 0.1761, 0.9844], ["O", 0.5742, 0.3068, 0.7863], ["O", 0.7312, 0.7319, 0.0127], ["Ca", 0.8469, 0.9421, 0.2238], ["Ca", 0.7015, 0.9178, 0.9526], ["O", 0.5454, 0.9746, 0.4315], ["Ca", 0.0056, 0.493, 0.5208], ["Ca", 0.4431, 0.3097, 0.1581], ["Ca", 0.9513, 0.389, 0.275], ["O", 0.7313, 0.624, 0.2592], ["O", 0.2589, 0.2289, 0.2155], ["Ca", 0.5504, 0.6856, 0.9865], ["Ca", 0.1771, 0.897, 0.5748], ["O", 0.315, 0.0121, 0.2819], ["O", 0.9275, 0.712, 0.8101], ["O", 0.3917, 0.4608, 0.7665], ["O", 0.6458, 0.0934, 0.9274], ["O", 0.5736, 0.5092, 0.9147], ["Ca", 0.3715, 0.8785, 0.787], ["Ca", 0.0743, 0.1212, 0.3221], ["Al", 0.0176, 0.0341, 0.0321], ["Ca", 0.704, 0.418, 0.1732], ["O", 0.1418, 0.2479, 0.6567], ["O", 0.2458, 0.0296, 0.6892], ["Ca", 0.7845, 0.5858, 0.8721], ["N", 0.834, 0.8094, 0.4287], ["Al", 0.3191, 0.155, 0.3322], ["O", 0.8614, 0.2819, 0.1338], ["Al", 0.6027, 0.8682, 0.7245], ["Al", 0.4232, 0.4845, 0.9143], ["Ca", 0.6099, 0.3094, 0.4111], ["Al", 0.7952, 0.188, 0.2362], ["N", 0.5283, 0.4183, 0.5617], ["O", 0.7852, 0.3815, 0.8651], ["O", 0.2784, 0.7998, 0.4433], ["O", 0.3882, 0.7357, 0.6632], ["Al", 0.1546, 0.295, 0.5031], ["Ca", 0.1325, 0.1189, 0.8267], ["O", 0.3718, 0.6125, 0.9687], ["Ca", 0.5118, 0.0189, 0.2586], ["Ca", 0.1817, 0.5405, 0.9773], ["Ca", 0.684, 0.1213, 0.7416]]}, "run_times": ["r²SCAN and HSE06 on the channel's crystal in our DFT code (4 atoms): 11 s on 16 vCPUs (Intel Xeon).", "melt, quench and vibrations of the glass with PET-MAD, 6 runs (113 atoms): 2,043 to 2,479 s each on 4 vCPUs (AMD EPYC).", "r²SCAN relaxation of the glass in our DFT code, 6 runs (113 atoms): 117 to 490 s each on 16 vCPUs (Intel Xeon).", "levels of the glass in our DFT code, once with HSE06 and twice with dielectric-dependent PBE0, 6 runs (113 atoms): 355 to 992 s each on 16 vCPUs (Intel Xeon).", "melt and quench of the insulator on the channel with PET-MAD, 10 runs (302 atoms): 998 to 2,071 s each on 16 vCPUs (AMD EPYC, Intel Xeon).", "r²SCAN relaxation of the stack in our DFT code, 10 runs (392 atoms): 447 to 1,604 s each on 16 vCPUs (Intel Xeon)."]}